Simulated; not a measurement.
{"formula": "Ba2Zn3SnGe4", "space_group": "P-4m2", "property": "electric field gradients and quadrupole couplings", "method": {"name": "r²SCAN", "program": "dft", "known_error": "In our tests on 74 crystals, 83 quadrupole couplings of various elements lay typically 10% from the measured ones, and within 25% four times in five, though small ones can be far off."}, "notes": ["Spin–orbit coupling is left out, which can move the gradients at and beside Sn. In our tests it moved some heavy elements' by next to nothing, and Bi's in Bi₂Se₃ by over half."], "caution": "Some of these results are doubtful; see the notes after them.", "structure": {"cell": {"a": 4.697, "c": 10.533}, "sites": [["Ba", "2g", 0, 0.5, 0.2609], ["Zn", "1a", 0, 0, 0], ["Zn", "2g", 0, 0.5, 0.6173], ["Sn", "1b", 0.5, 0.5, 0], ["Ge", "1c", 0.5, 0.5, 0.5], ["Ge", "1d", 0, 0, 0.5], ["Ge", "2g", 0, 0.5, 0.863]], "relaxed_in": "r²SCAN", "starting_structure": "a calculated one from the Alexandria database"}, "values": {"sites": null}, "ground_state": {"method": "r²SCAN", "program": "dft", "energy_above_hull_meV_per_atom": 61, "magnetic_order": "none"}, "notes_on_the_results": {"notes": ["The gradients are for atoms at rest. Vzz is the tensor's principal value of largest size, in 10²¹ V/m², and η its asymmetry. C_Q is the size of eQVzz/h, for ⁶⁷Zn, which has spin 5/2 and Q = +122 mb (Stone, IAEA, INDC(NDS)-0833, 2021). A site's number counts its element's sites in the structure's order. None is given as a value, since a gradient at Zn didn't settle.", "At Zn1, Vzz = −1.08 along c and η = 0, so ⁶⁷Zn has C_Q = 3.19 MHz and its highest NQR line at 0.957 MHz.", "The gradient at Zn2 didn't settle, since its Vzz of about −0.13 changes by 0.10 on a coarser mesh of k-points.", "Vzz at other sites: Ba +1.98, Sn −14.1, Ge1 −14.6, Ge2 −14.8, Ge3 +7.61.", "At another element's site that isn't called unsure, a coarser mesh of k-points may change the gradient by up to a quarter, or by 0.04 × 10²¹ V/m² where it is small."]}, "run_times": {"this_property": ["r²SCAN single point with electric field gradients (10 atoms, 1,690 k-points): 26 s on 16 vCPUs (AMD EPYC).", "r²SCAN single point with electric field gradients (10 atoms, 784 k-points): 48 s on 4 vCPUs (AMD EPYC).", "Together these used 10 vCPU-minutes."]}}